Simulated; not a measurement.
{"formula": "Bi2MoO6", "space_group": "Pbca", "property": "spin–orbit splittings at the band edges", "method": {"name": "r²SCAN with spin–orbit coupling", "program": "dft", "known_error": "In our tests on 11 semiconductors with no atom heavier than tellurium, r²SCAN's split-off energies were typically 5% under the measured ones (in Carrier and Wei, arXiv:cond-mat/0403409), while its gaps are usually too narrow, and its spin splittings have had only one test against measurement (Sakano et al., arXiv:1205.3005)."}, "notes": ["The bands, and so the gap, were made self-consistent with spin–orbit coupling, with no atom moved.", "The crystal has an inversion, which with time reversal keeps every level twofold, so no band's spins are split.", "Coordinates of k are in the reciprocal axes of the conventional cell."], "caution": "The crystal's structure or ground state is in some doubt; see the notes after the results.", "structure": {"cell": {"a": 5.366, "b": 5.353, "c": 16.778}, "sites": [["Bi", "8c", 0.0207, 0.0619, 0.3272], ["Mo", "4a", 0, 0, 0], ["O", "8c", 0.0707, 0.5028, 0.3905], ["O", "8c", 0.2126, 0.7185, 0.0166], ["O", "8c", 0.2418, 0.705, 0.7503]], "relaxed_in": "r²SCAN", "starting_structure": "a calculated one from the Alexandria database"}, "values": {"r²SCAN_gap_without_the_coupling_eV": 0.5, "r²SCAN_gap_with_the_coupling_eV": 0.53, "valence_top_at": "near k = (0.25, 0.33, 0)", "conduction_bottom_at": "Γ", "valence_spin_splitting_meV": 0, "valence_spin_splitting_coefficient_α_eV_Å": 0, "conduction_spin_splitting_meV": 0, "conduction_spin_splitting_coefficient_α_eV_Å": 0}, "measured": ["Measured on Bi2MoO6 (Pca21): band gap 2.7 eV (direct, approximate).", "Measured on Bi2MoO6 (Pca21): optical gap 2.68 eV (powder, from absorption edge, UV-vis diffuse reflectance).", "Measured on Bi2MoO6 (Pca21): optical gap 2.66 eV (powder, diffuse reflectance Tauc plot)."], "ground_state": {"method": "r²SCAN", "program": "dft", "energy_above_hull_meV_per_atom": 56, "magnetic_order": "none"}, "notes_on_the_results": {"notes": ["Without the coupling, neither edge is a threefold level that lies clear of the other bands, so no split-off energy is given.", "The remaining notes are on the crystal's structure and ground state.", "The crystal lies 56 meV per atom above another structure of this formula, a measured one (COD 9011351) in space group Pca2_1.", "The ground state's band edges weren't searched for again with spin–orbit coupling, so its gap with that may be too wide.", "In r²SCAN, a gap as narrow as this crystal's is often half the real one, or less."]}, "run_times": {"this_property": ["r²SCAN+SOC single point with band energies (36 atoms, 32 k-points, with a search for the band edges over many further k-points): 34 s on 16 vCPUs (AMD EPYC)."]}}